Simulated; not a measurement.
{"formula": "CaCo2Ge2", "space_group": "I4/mmm", "property": "dilute substitutional solute", "of": {"solute": "As"}, "method": {"name": "r²SCAN supercell, relaxed in a fixed cell and corrected for its strain", "program": "dft", "known_error": "In pure non-magnetic metals, plain r²SCAN missed 22 measured heats of solution by 0.13 eV on average and up to 0.5, 32 changes of volume by 0.6 Å³ and up to 3.8, with transition metals' the worst, and 18 bindings with a vacancy by 0.07 eV and up to 0.2, and all three heats at saturation were 0.3 to 0.7 eV too high; no compound was checked; no magnet was checked in this functional."}, "notes": ["One atom of As took the place of one of Ge or Ca or Co in an antiferromagnetic supercell of 80 atoms that repeats every 11.2 Å, and the atoms were relaxed in the fixed cell. Each of three unlike sites was calculated."], "caution": "Some of these results are doubtful; see the notes after them.", "structure": {"cell": {"a": 3.946, "c": 10.279}, "sites": [["Ca", "2a", 0, 0, 0], ["Co", "4d", 0, 0.5, 0.25], ["Ge", "4e", 0, 0, 0.368]], "relaxed_in": "r²SCAN", "starting_structure": "a calculated one from the Materials Project"}, "values": {"replaces": "Ge", "heat_of_solution_from_its_element_eV": -1.02, "chemical_potential_of_the_replaced_atom_for_that_heat_from_its_element_eV": -0.48, "heat_of_solution_at_saturation_eV": 0.35, "change_of_volume_Å3_per_solute_atom": -0.7}, "ground_state": {"method": "r²SCAN", "program": "dft", "energy_above_hull_meV_per_atom": 0, "magnetic_order": "antiferromagnetic", "kind_of_order_is_decided_in_this_method": false}, "notes_on_the_results": {"notes": ["Its heat of solution on Ge is −1.02 eV, counted from black As (space group Cmce, not its usual form), so dissolving it gives off heat. That is for the growth of the host that favours the solute most, with a chemical potential, counted from the element at 0 K, of −0.48 eV for Ge, in equilibrium with elemental Co and solid CaGe from the Materials Project. The heat would be 1.29 eV on Ca and 1.43 eV on Co, in the growth that favours each. So those differences needn't be site preferences. The As prefers the site of Ge to that of Co by 2.61 eV where the host is grown poorest in Ge, and the site of Ge to that of Ca by 1.88 eV where it is poorest in Ca or Co. At saturation the heat on Ge is 0.35 eV, with chemical potentials, counted from the elements at 0 K, of −1.10 eV for As and −0.21 eV for Ge, in equilibrium with elemental Co, solid CoGe (structure by analogy) and solid Ca₄As₃ from the Materials Project. That heat depends on how stable solid CoGe really is, for which only a predicted structure was used. The higher the heat at saturation, the less dissolves.", "With the As on Ge, relaxing moves the nearest atoms: 4 Co by 0.02 Å inwards; 1 Ge by 0.05 Å outwards. The As stays on the site, and as nearest neighbours has 4 Co at 2.30 Å and 1 Ge at 2.76 Å. By the cell's stress and the host's bulk modulus, each atom of As would shrink the crystal by 0.7 Å³, or 5% of a mean atom's volume. The As has next to no moment.", "On Ca the As would change the volume by −2.4 Å³, ends 0.97 Å off the site, and has 4 Co at 2.47 Å and 5 Ge at 2.88 to 2.92 Å.", "With the As on Co, a check fails. It changes the moments of atoms over 5.1 Å away by up to 1.1 μB, so the supercell has left the crystal's magnetic state. That bears only on a much dearer site's figure.", "No site between the atoms was calculated. Each cell was relaxed again after the As had been pushed 0.3 Å off its place, so that no symmetry could hold it. That lowered the cell's energy by 1.12 eV for the lone As on Ca, and the results above are for that form. A lower form may still have been missed. Zero-point motion and the entropy of vibrations are left out.", "The remaining notes are on the crystal's structure and ground state.", "The magnetic order is undecided, since the lowest states are too close to rank with confidence. DFT often gives a metal weak moments that the real one lacks, so this one's may not be real."]}, "run_times": {"this_property": ["Choice of a supercell: 4 s on 16 vCPUs (AMD EPYC).", "r²SCAN single point, 7 runs (spin-polarised): from 16 s (10 atoms, 1,176 k-points) to 14 min (80 atoms, 147 k-points) on 16 vCPUs, summing to 36 min.", "r²SCAN single point (80 atoms, 147 k-points, spin-polarised): 23 min on 32 vCPUs (Intel Xeon).", "r²SCAN relaxation in a fixed cell, 10 runs (80 atoms, 16 k-points, spin-polarised): from 73 s (4 steps) to 19 min (9 steps) on 16 vCPUs (Intel Xeon), summing to 65 min.", "Together these used 39 vCPU-hours.", "Its runs, timed or not, include those on the perfect crystal, but not any shared ones behind its elements' energies and its competing phases."]}}